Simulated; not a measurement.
{"formula": "Sr2LaAu6", "space_group": "P6/mmm", "property": "electric field gradients and quadrupole couplings", "method": {"name": "r²SCAN", "program": "dft", "known_error": "These runs use's own PAW data, which differ from the ground state's."}, "notes": ["The gradients are for atoms at rest. Vzz is the tensor's principal value of largest size. A coupling is the size of eQVzz/h, for the isotope's tabulated quadrupole moment Q (Stone, IAEA, INDC(NDS)-0833, 2021).", "Spin–orbit coupling is left out, which can move the gradients at and beside Au. In our tests it moved some heavy elements' by next to nothing, and Bi's in Bi₂Se₃ by over half."], "caution": "Some of these results are doubtful; see the notes after them.", "values": {"sites": {"Sr": {"Vzz_1e21_V_per_m2": 0.93, "asymmetry": 0.0, "isotope": "87Sr", "quadrupole_coupling_size_MHz": 6.84, "highest_NQR_line_MHz": 1.14}, "La": {"Vzz_1e21_V_per_m2": -1.88, "asymmetry": 0.0, "isotope": "139La", "quadrupole_coupling_size_MHz": 9.37, "highest_NQR_line_MHz": 2.01}, "Au": {"Vzz_1e21_V_per_m2": 29.1, "asymmetry": 0.2, "Vzz_axis": "along c", "isotope": "197Au", "quadrupole_coupling_size_MHz": 385, "highest_NQR_line_MHz": 194}}}, "structure": {"cell": {"a": 8.243, "c": 3.819}, "sites": [["Sr", "2c", "1/3", "2/3", 0], ["La", "1a", 0, 0, 0], ["Au", "6k", 0.3327, 0, 0.5]], "relaxed_in": "r²SCAN", "starting_structure": "a calculated one from the Alexandria database"}, "ground_state": {"method": "r²SCAN", "program": "dft", "energy_above_hull_meV_per_atom": 14, "magnetic_order": "none"}, "notes_on_the_results": {"notes": ["By Löwdin's projections in the DFT code, Au's d orbitals hold 9.72 electrons, and dxy + dx²−y² − (dxz + dyz)/2 − dz² is −0.02, with z along the axis of Vzz. These counts move charge from anions to cations, so they compare only between sites with like neighbours, and to about 0.03 electron. A positive imbalance makes Vzz more positive, but uneven p orbitals, which aren't counted, often outweigh it.", "The gradient at Au is less sure than the known error says. Those of linear gold(I) were 11 to 38% too small, and those of square-planar gold(III) up to 1.9 mm/s off, most of all where the measured one is near zero.", "At Sr and La, a coarser mesh of k-points may change the gradient by up to a quarter, or by 0.04 × 10²¹ V/m² where it is small."]}, "run_times": {"this_property": ["r²SCAN single point with electric field gradients (9 atoms, 2,100 k-points): 82 s on 4 vCPUs (Intel Xeon).", "r²SCAN single point with electric field gradients on a coarser k-mesh as a check (9 atoms, 1,088 k-points): 27 s on 4 vCPUs (Intel Xeon).", "r²SCAN single point (9 atoms, 468 k-points): 26 s on 4 vCPUs (AMD EPYC).", "Together these used 9.0 vCPU-minutes."]}}